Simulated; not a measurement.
{"formula": "LaCuOSe", "space_group": "P4/nmm", "property": "self-trapping of a carrier as a small polaron", "of": {"carrier": "hole"}, "method": {"name": "r²SCAN supercell at one k-point, searched from several distortions in PBEsol, with the carrier's self-interaction avoided by taking its energy from an orbital of the distorted, neutral cell and its forces from a run with a twentieth of it", "program": "VASP 6.6.1, with our DFT code for the permittivities", "known_error": "In 34 cases in oxides and halides, of which only three were free holes, it agreed with measurement on whether a carrier traps itself."}, "notes": ["A starting distortion around a single atom was calculated for Cu, Se and O, and for no other element.", "The remaining notes are on the crystal's structure and ground state.", "r²SCAN puts Cu's and Ag's filled d levels too high, so such a compound's gap is typically 0.6 to 1.1 eV too narrow, and can close."], "structure": {"origin_choice": 2, "cell": {"a": 4.057, "c": 8.815}, "sites": [["La", "2c", 0.25, 0.25, 0.3596], ["Cu", "2a", 0.75, 0.25, 0], ["O", "2b", 0.75, 0.25, 0.5], ["Se", "2c", 0.25, 0.25, 0.8331]], "relaxed_in": "r²SCAN", "starting_structure": "a measured one from the Crystallography Open Database"}, "values": {"trapping_energy_eV": 0.0}, "ground_state": {"method": "r²SCAN", "program": "our DFT code", "energy_above_hull_meV_per_atom": 0, "magnetic_order": "none"}, "notes_on_the_results": {"notes": ["The supercell has 64 atoms, and its images lie 11.5 Å apart. In that cell, at one mean-value k-point, away from Γ, VASP relaxed six starting distortions with PBEsol, in which none bound the hole, and then the likeliest of them with r²SCAN. In r²SCAN, at that k-point, the undistorted cell's highest filled orbital is 60% on Cu and 35% on Se, counting only what lies within spheres about the atoms.", "No self-trapped hole was found. From the likeliest starting structure it spread too far to count as localised in both functionals, even when the forces that it exerts on the atoms were artificially increased. So the trapping energy is given as 0. A large polaron, wider than the cell, isn't ruled out."]}, "run_times": {"this_property": ["Our DFT code, r²SCAN single point (8 atoms, 64 k-points): 8 s on 4 vCPUs (AMD EPYC).", "Our DFT code, r²SCAN DFPT Γ-point phonons, permittivity and Born charges with their ground state (8 atoms, 100 k-points, further k-points of its own for the field's response): 32 s on 16 vCPUs (AMD EPYC)."]}}